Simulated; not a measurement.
{"formula": "Mg6CoO8", "space_group": "Fm-3m", "property": "magnetic ground state among collinear orders", "method": {"name": "r²SCAN+U (U = 2.3 eV on Co)", "program": "dft", "known_error": "On oxides and halides with a U in our tests, it told rightly whether a magnet has a net moment or is an antiferromagnet in 158 of 184, missed measured ordered moments by 0.3 μB on average, and gave an order to 10 of 11 that really have none. Its competing phases and elements may have used one too. Put on one zero, their energies agreed within 0.13 meV per atom in nine of ten, but about one magnetic run in fifty ended in another state."}, "notes": ["The moments are spins alone, and a site's is that within a sphere whose radius is about 0.4 of its atom's shortest bond.", "In our tests on oxides, the gap in r²SCAN with a U missed measured ones by 0.5 eV on average, and was about as often too wide as too narrow."], "caution": "Some of these results are doubtful; see the notes after them.", "values": {"magnetic_order": "antiferromagnetic", "kind_of_order_is_decided_in_this_method": true, "net_moment_μB_per_formula_unit": 0.0, "site_moments_μB": {"Co": [1.05, -1.05]}, "list_of_orders": [{"order": "the ground state's order (spins opposed in 2/3 of the Co–Co pairs at 5.90 Å)", "energy_meV_per_magnetic_atom": -0.7}, {"order": "spins opposed in half of the Co–Co pairs at 5.90 Å", "energy_meV_per_magnetic_atom": -0.5}, {"order": "parallel spins", "energy_meV_per_magnetic_atom": 0}, {"order": "no moments", "energy_meV_per_magnetic_atom": 884}]}, "structure": {"cell": {"a": 8.338}, "sites": [["Mg", "24d", 0, 0.25, 0.25], ["Co", "4a", 0, 0, 0], ["O", "8c", 0.25, 0.25, 0.25], ["O", "24e", 0.2278, 0, 0]], "relaxed_in": "r²SCAN+U (U = 2.3 eV on Co)", "starting_structure": "a calculated one from the Alexandria database"}, "ground_state": {"method": "r²SCAN+U", "program": "dft", "energy_above_hull_meV_per_atom": 0}, "notes_on_the_results": {"notes": ["By their coarse meshes of k-points, the list's energies can be several meV off.", "The lowest orders that were compared lie within 1 meV per magnetic atom of each other, so in this method the crystal would order only below about 10 K, if at all, unless other pairs of spins couple more strongly.", "Spins are opposed in 2/3 of the Co–Co pairs at 5.90 Å and in none at 8.34 Å. The spins form alternating (100) layers, 4.2 Å apart.", "This is the lowest state found from seven collinear starts. The list's distances and energies, per Co, are from rougher runs with fewer k-points, on the structure relaxed from parallel spins. With the full k-points, and relaxed only where that promised a gain, this state lies 0.7 meV per Co below parallel spins. Relaxing this order promised next to no gain, so its structure is the one to which the parallel start relaxed. In the list, the state at +884 is a metal.", "The electrons with a U may settle in several states, and this is the lowest that a search found in this cell. The orbitals with a U have less symmetry than the starting structure, and the atoms were free to follow. A run that starts from free atoms' orbitals, with high parallel spins, ends instead in another insulating state with moments of 3.3 μB. Before DFT's relaxation, which may have begun from a structure that a learned potential had relaxed, that lies 115 meV per atom above the lowest state that a search of the orbitals finds."]}}